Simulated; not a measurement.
{"formula": "TlPd2F8", "space_group": "C2/c", "property": "orbital make-up of the electronic states", "method": {"name": "r²SCAN, with Löwdin's projections of the states", "program": "our DFT code", "known_error": "In our tests on 61 crystals, our DFT code and VASP agreed within 0.05 eV on a centre and 1 point on a share nine times in ten, but another choice of orbitals often changes a share by 10 to 60% of itself, and typically moves a centre by 0.1 eV, or by 0.3 for an early metal's d and 0.7 for a metal's p."}, "notes": ["Our DFT code projects the states on free atoms' orbitals, made orthogonal by Löwdin's method, and our own script averages over energy, so counts and shares are approximate.", "A shell's centre is the mean energy of the middle 80% of its filled states, over all its element's atoms, and its marks are the means around their 10% and 90% points. Its count includes its share of the bonds, so a formally empty shell has one too.", "What a shell has below the lowest energy that is counted, as in the 2s bands of N, O and F, is left out, so its count can be short.", "Energies are from the Fermi level, and states are counted down to −12 eV, or −17 for Tl 6s. A shell may have gaps between its marks, so its centre is a mean and needn't be a level. Weight in a distant band can pull a mark far out, and the centre too.", "Densities of states are of both spins, and are converged to about 5%, except beside narrow peaks and in dips. Those at the Fermi level are averaged over about 0.1 eV, so beside a steep edge they take in its tail.", "The rest of the states lies in shells that aren't named, such as most elements' outer s, or in no orbital, as between the atoms. Most metals' empty p shells aren't projected on, so their neighbours' counts and shares take in part of that weight.", "These states are calculated without spin–orbit coupling, which would split Tl 6p."], "caution": "The crystal's structure or ground state is in some doubt; see the notes after the results.", "structure": {"cell": {"a": 10.563, "b": 8.993, "c": 7.802, "beta": 112.76}, "sites": [["Tl", "4e", 0, 0.1765, 0.25], ["Pd", "8f", 0.1316, 0.4982, 0.573], ["F", "8f", 0.1302, 0.2871, 0.5134], ["F", "8f", 0.136, 0.4486, 0.8259], ["F", "8f", 0.1396, 0.2918, 0.1403], ["F", "8f", 0.1486, 0.0045, 0.3126]], "relaxed_in": "r²SCAN", "starting_structure": "a calculated one from the Alexandria database"}, "values": {"filled_shells": {"Tl 6s": {"electrons_per_atom": 0.7, "centre_eV": -6.93, "lower_mark_eV": -7.8, "upper_mark_eV": -2.8}, "Tl 6p": {"electrons_per_atom": 0.5, "centre_eV": -5.09, "lower_mark_eV": -6.6, "upper_mark_eV": -2.6}, "Pd 4d": {"electrons_per_atom": 8.1, "centre_eV": -3.21, "lower_mark_eV": -6.4, "upper_mark_eV": -1.2}, "F 2p": {"electrons_per_atom": 5.5, "centre_eV": -4.28, "lower_mark_eV": -6.6, "upper_mark_eV": -2.3}}, "states_at_the_fermi_level_per_eV_per_atom": 0.2, "mean_states_per_eV_per_atom_in_ranges_from_the_fermi_level": {"−1.5 to 0 eV": 0.35, "−0.3 to 0 eV": 0.2, "0 to 0.3 eV": 0.2, "0 to 1.5 eV": 0.24}, "shares_at_the_fermi_level_percent": {"Pd 4d": 62, "F 2p": 26, "Tl 6s": 4, "the rest": 8}, "states_at_the_fermi_level_per_eV_per_atom_of_its_element": {"Tl 6s": 0.084, "Tl 6p": 0.005, "Pd 4d": 0.68, "F 2p": 0.072}}, "ground_state": {"method": "r²SCAN", "program": "our DFT code", "energy_above_hull_meV_per_atom": 99, "magnetic_order": "none", "kind_of_order_is_decided_in_this_method": false}, "notes_on_the_results": {"notes": ["Within 1.5 eV of the Fermi level the density of states, per eV and atom and averaged over about 0.1 eV, is highest (1.47) at −1.35 eV. It stays above half of that from −1.88 to −1.23 eV, which reaches beyond those 1.5 eV. Unaveraged, it is under 0.002, as in a gap or a very light band, from about −0.92 to −0.52 eV.", "The remaining notes are on the crystal's structure and ground state.", "The magnetic order is undecided, since the lowest states are too close to rank with confidence.", "The ground state's Fermi level lies about 0.5 eV above a gap of about 0.4 eV, with 2 electrons between them for every 22 atoms.", "In our runs, under 1% of the halogen-rich crystals that began from a measured structure were metals without moments. So the real crystal may distort, split its valences or take moments, and have a gap, though HSE06 seldom opened one in such a metal's own structure."]}, "run_times": {"this_property": ["Our DFT code, r²SCAN single point with density of states (22 atoms, 180 k-points, 900-point k-mesh for the density of states): 40 s on 16 vCPUs (AMD EPYC)."]}}